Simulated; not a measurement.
{"formula": "K2LiMnH6", "space_group": "P-3m1", "property": "magnetic ordering temperature, exchange couplings and magnons", "method": {"name": "r²SCAN fit to collinear orders' energies, with a classical Monte Carlo", "program": "The DFT code and UppASD 6.0.2", "known_error": "On insulators in our tests, it came within a quarter of the measured ordering temperature for 8 of 17, and was mostly too high."}, "notes": ["These values belong to the calculated collinear order, which may well not be the real one, and another order would have others.", "The couplings are from the energies of collinear orders, with the relaxed crystal held. 12 runs were made, in cells of up to 40 atoms. The k-meshes have 40 to 75 points.", "The model leaves out anisotropy, which can hold a collinear order against a small gain.", "The Curie–Weiss temperature is much rougher than an ordering temperature, and can have the wrong sign where couplings compete.", "A coupling's neighbours are the number of such pairs that an atom of its first site has, on average.", "With the same couplings, quantum spins S would have mean-field and Curie–Weiss temperatures (S + 1)/S times as large as these classical ones.", "For Cr, Mn, Fe and Ni, r²SCAN's couplings are about 1.2 to 2.2 times too strong (judging by Alaei et al., arXiv:2504.15764). Classical spins order too low, which partly hides that in the temperature.", "The remaining notes are on the crystal's structure and ground state.", "r²SCAN can choose the wrong magnetic order, or give one to a crystal that really has none."], "caution": "Some of these results are doubtful; see the notes after them.", "structure": {"cell": {"a": 5.662, "c": 4.844}, "sites": [["K", "2d", "1/3", "2/3", 0.2703], ["Li", "1a", 0, 0, 0], ["Mn", "1b", 0, 0, 0.5], ["H", "6i", 0.1367, 0.8633, 0.7043]], "relaxed_in": "r²SCAN", "starting_structure": "a calculated one from the Alexandria database"}, "values": {"curie_temperature_K": null, "mean_field_temperature_K": null, "curie_weiss_temperature_K": 0.32, "model_keeps_the_order": false, "magnon_bandwidth_meV": null, "mean_spins_with_what_they_induce_μB": {"Mn": 2.0}, "chief_couplings": [{"pair": "Mn–Mn", "distance_Å": 4.84, "neighbours": 2, "J_meV": 0.26}, {"pair": "Mn–Mn", "distance_Å": 5.66, "neighbours": 6, "J_meV": -0.07}, {"pair": "Mn–Mn", "distance_Å": 7.45, "neighbours": 12, "J_meV": 0.0}]}, "ground_state": {"method": "r²SCAN", "program": "dft", "energy_above_hull_meV_per_atom": 0, "magnetic_order": "ferromagnetic", "kind_of_order_is_decided_in_this_method": false}, "notes_on_the_results": {"notes": ["They are fitted to E = −Σ J e·e over pairs of unit vectors, so a positive J favours parallel spins. There are 3 couplings, out to 7.5 Å, which take in those of longer bonds. The fit misses the energies by 0.00 meV per spin, where those energies span 0.76 meV per spin. One of the orders lies 0.29 meV per spin below the calculated order.", "All of one atom's couplings add up to: Mn +0.08 meV.", "Cooled in UppASD, the model ends in a spiral with a period of about 8.5 Å, 0.32 meV per spin below this order. That gain is 88.7% of the cooled state's energy. In that state the Mn–Mn pairs at 5.66 Å that are parallel in this order have a mean cosine of −0.50, and the Mn–Mn pairs at 7.45 Å that are parallel in this order have a mean cosine of −0.50.", "In a classical Monte Carlo (UppASD) the cooled state orders at 1.5 K, against 2.8 K in mean field. Since that state isn't the collinear order that was calculated, neither of its temperatures is given as a value.", "The remaining notes are on the crystal's structure and ground state.", "The magnetic order is undecided, since the lowest states are too close to rank with confidence.", "The gap depends on the order: in r²SCAN and on the same k-points, another state, with opposed spins and no net moment, has a gap that is 0.06 eV wider.", "Without a U, the gap in r²SCAN of a compound with moments on an open d shell can be several times too narrow."]}, "run_times": {"this_property": ["r²SCAN single point, 10 runs (spin-polarised): from 4 s (20 atoms, 75 k-points) to 31 s (40 atoms, 45 k-points) on 16 vCPUs, summing to 2.4 min.", "r²SCAN single point, 2 runs (20 atoms, 75 k-points, spin-polarised): 16 to 19 s each on 4 vCPUs (Intel Xeon).", "UppASD, classical Heisenberg Monte Carlo temperature scan with the model's ground state (1 spin and 10 couplings per cell, supercells of some thousands of spins): 20 s on 16 vCPUs (AMD EPYC).", "Together these used 45 vCPU-minutes."]}}